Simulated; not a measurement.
{"material": "NiAs on diamond(110)", "family": "contacts to diamond", "design": {"semiconductor": "diamond", "face": "(110)", "contact": "NiAs", "termination": null}, "name": "NiAs on diamond(110)", "semiconductor": "diamond", "semiconductor_face": "(110)", "contact": "NiAs", "contact_structure": "NiAs type", "contact_space_group": "P6_3/mmc", "spin": "none, so any magnetic order is left out", "terminating_element": null, "segregated_element": null, "method": "Periodic cells of alternating semiconductor and contact, each with two interfaces and its own orientation of the contact, which takes the strain. The learned potential PET-MAD chose each cell's endings and arrangement. Our DFT code then relaxed all but the semiconductor's middle in r²SCAN (PAW, 480 eV). A barrier joins r²SCAN's Fermi level to the bulk's HSE06 band edges through the electrostatic potential in that middle, with spin–orbit coupling in the valence edge. It and the interface energy are means of the cell's two interfaces. The interface energy is against the bulk semiconductor and the strained contact, whose strain energy is the learned potential's, at the chemical potentials given, which are in the middle of any range that is left free, and against the pure element for any added atoms. That with no reservoir has each cell at the potentials that favour it least, of those that the two crystals allow. A relaxation has settled once its forces are under 0.12 eV/Å and the next step promises under 0.03 eV, or once they are under 0.35 eV/Å and two steps have gained under 0.03 eV.", "check_against_measurements": {"summary": "This method failed its comparison with measurements on such contacts. Against published hole barriers of 38 contacts on bare or terminated diamond, it was 0.62 eV off (root mean square), and 0.31 eV too high on average. The difference between two contacts or terminations was 0.66 eV off, which ties with the 0.67 eV of predicting none. Compounds and interface energies are unchecked. That comparison came before terminated faces were made to keep their order, and a rerun of most of those cases was no better. The calculated gap is 5.30 eV, against a measured 5.47 (as quoted by Baumann and Nemanich, Journal of Applied Physics 83, 2072, 1998). So these values are this method's, and aren't known to be a real contact's.", "properties": {}}, "notes": ["arsenic's chemical potential is against its layers as r²SCAN relaxed them, which lie much further apart than in grey arsenic", "every interface is clean and at 0 K; the search lets the outer 3 to 4 Å of each crystal mix, which for a reactive metal can take up most or all of the contact, as that may be only 11 Å thick", "the search is short and can miss the lowest arrangement, and the barriers have no image lowering or band bending", "the k-mesh is shifted to leave out the zone's centre, so states at a band's very edge aren't sampled; a negative barrier means that the Fermi level lies in the band, and its size is rough", "VASP supplied the band edges' small steps from the k-mesh to the true extrema, and the spin–orbit shift"], "electron_barrier_eV": 3.89, "hole_barrier_eV": 1.41, "hse06_band_gap_eV": 5.3, "interface_energy_J_per_m2": 4.08, "interface_energy_with_no_reservoir_J_per_m2": 4.27, "values_are": "means over the cells", "cells_without_a_result": 0, "barrier_standard_error_eV": 0.13, "barrier_standard_error_is": "from these cells' scatter", "chemical_potentials_against_the_elements_eV": {"C": 0.0, "Ni": -0.29, "As": -0.29}, "cells": [{"contact_face": "(10-10)", "contact_strains_percent": [0.4, -1.1], "area_angstrom2": 35.9, "formula": "C128As20Ni16", "electron_barrier_eV": 3.64, "hole_barrier_eV": 1.66, "interface_energy_J_per_m2": 3.92, "k_mesh": [6, 6, 1], "largest_force_eV_per_angstrom": 0.298, "relaxation_settled": true, "thickest_mixed_layer_angstrom": 0.0, "contact_atoms": 36, "contact_atoms_over_3.6_angstrom_from_the_semiconductors": 20, "structure_from_the_learned_potential": {"lattice_angstrom": [[5.035, 3.561, 0.0], [-5.035, 3.561, 0.0], [-2.532, 1.204, 34.885]], "species": ["As", "As", "Ni", "Ni", "Ni", "Ni", "As", "As", "As", "As", "C", "C", "C", "C", "C", "C", "C", "C", "C", "C", "C", "C", "C", "C", "C", "C", "C", "C", "C", "C", "C", "C", "C", "C", "C", "C", "C", "C", "C", "C", "C", "C", "C", "C", "C", "C", "C", "C", "C", "C", "C", "C", "C", "C", "C", "C", "C", "C", "C", "C", "C", "C", "C", "C", "C", "C", "C", "C", "C", "C", "C", "C", "C", "C", "C", "C", "C", "C", "C", "C", "C", "C", "C", "C", "C", "C", "C", "C", "C", "C", "C", "C", "C", "C", "C", "C", "C", "C", "C", "C", "C", "C", "C", "C", "C", "C", "C", "C", "C", "C", "C", "C", "C", "C", "C", "C", "C", "C", "C", "C", "C", "C", "C", "C", "C", "C", "C", "C", "C", "C", "C", "C", "C", "C", "C", "C", "C", "C", "As", "As", "As", "As", "Ni", "Ni", "Ni", "Ni", "As", "As", "As", "As", "Ni", "Ni", "Ni", "Ni", "As", "As", "As", "As", "Ni", "Ni", "Ni", "Ni", "As", "As"], "cartesian_positions_angstrom": [[1.263, 5.187, -13.811], [1.263, 1.627, -13.811], [-2.52, 3.386, -12.685], [0.003, 6.946, -12.689], [0.003, 3.385, -12.689], [2.515, 3.386, -12.685], [-1.258, 1.574, -11.679], [-1.259, 5.135, -11.679], [-3.776, 3.768, -10.736], [1.259, 3.77, -10.736], [-1.259, 1.912, -9.576], [-1.258, 5.469, -9.576], [-2.579, 2.67, -9.414], [0.06, 6.225, -9.419], [2.454, 2.66, -9.42], [0.059, 2.669, -9.416], [1.252, 1.732, -9.335], [1.258, 5.295, -9.333], [-1.259, 0.891, -8.258], [-1.262, 4.454, -8.252], [2.516, 3.556, -8.184], [-0.001, -0.004, -8.184], [-2.526, 3.562, -8.173], [0.004, 3.565, -8.181], [1.263, 4.43, -8.12], [-3.785, 4.429, -8.122], [-1.262, 1.779, -6.95], [-1.263, 5.347, -6.945], [-2.513, 2.667, -6.914], [2.52, 2.674, -6.916], [-0.01, 6.234, -6.915], [-0.012, 2.671, -6.919], [1.255, 5.346, -6.903], [1.255, 1.786, -6.902], [3.776, 4.446, -5.673], [-1.266, 4.451, -5.668], [-2.517, 3.562, -5.656], [5.033, 3.568, -5.657], [2.516, 3.567, -5.659], [-0.012, 3.567, -5.663], [1.251, 4.456, -5.653], [-3.775, 4.458, -5.649], [-1.256, 1.783, -4.41], [-2.516, 2.67, -4.397], [2.522, 2.672, -4.401], [0.005, 6.233, -4.405], [-1.254, 5.348, -4.406], [-0.002, 2.677, -4.406], [1.262, 5.34, -4.392], [1.257, 1.786, -4.394], [-2.518, 3.561, -3.147], [1.259, 4.451, -3.147], [0.0, 0.0, -3.147], [-1.259, 4.451, -3.147], [0.0, 3.561, -3.147], [-1.259, 0.89, -3.147], [2.518, 3.561, -3.147], [1.259, 0.89, -3.147], [-1.259, 5.341, -1.888], [-2.518, 2.67, -1.888], [1.259, 1.78, -1.888], [0.0, 6.231, -1.888], [1.259, 5.341, -1.888], [0.0, 2.67, -1.888], [-1.259, 1.78, -1.888], [2.518, 2.67, -1.888], [0.0, 0.0, -0.629], [-1.259, 4.451, -0.629], [2.518, 3.561, -0.629], [1.259, 0.89, -0.629], [-2.518, 3.561, -0.629], [1.259, 4.451, -0.629], [0.0, 3.561, -0.629], [-1.259, 0.89, -0.629], [1.259, 1.78, 0.629], [0.0, 6.231, 0.629], [-1.259, 1.78, 0.629], [2.518, 2.67, 0.629], [-1.259, 5.341, 0.629], [-2.518, 2.67, 0.629], [1.259, 5.341, 0.629], [0.0, 2.67, 0.629], [2.518, 3.561, 1.888], [1.259, 0.89, 1.888], [0.0, 3.561, 1.888], [-1.259, 0.89, 1.888], [0.0, 0.0, 1.888], [-1.259, 4.451, 1.888], [-2.518, 3.561, 1.888], [1.259, 4.451, 1.888], [-1.259, 1.78, 3.147], [2.518, 2.67, 3.147], [1.259, 5.341, 3.147], [0.0, 2.67, 3.147], [1.259, 1.78, 3.147], [0.0, 6.231, 3.147], [-1.259, 5.341, 3.147], [-2.518, 2.67, 3.147], [1.261, 4.451, 4.4], [1.258, 0.891, 4.4], [-0.003, 3.565, 4.4], [-2.518, 3.562, 4.4], [-0.0, -0.002, 4.402], [-1.263, 4.45, 4.407], [2.522, 3.565, 4.396], [3.779, 4.448, 4.406], [1.261, 5.344, 5.649], [1.257, 1.788, 5.647], [-0.007, 2.675, 5.66], [-0.004, 6.228, 5.661], [2.518, 2.678, 5.655], [-2.515, 2.674, 5.658], [-1.264, 5.348, 5.671], [-1.26, 1.786, 5.671], [-3.782, 4.455, 6.898], [1.252, 4.456, 6.903], [-0.015, 3.569, 6.916], [-2.514, 3.57, 6.914], [-0.012, 7.126, 6.915], [2.521, 3.571, 6.914], [-1.264, 4.458, 6.951], [-1.26, 0.893, 6.949], [1.254, 5.37, 8.126], [1.251, 1.807, 8.121], [-0.003, 2.677, 8.179], [-2.528, 2.681, 8.179], [0.0, 6.241, 8.183], [2.506, 2.677, 8.176], [-1.264, 5.345, 8.258], [-1.267, 1.783, 8.254], [1.25, 4.514, 9.337], [1.246, 0.953, 9.334], [0.059, 3.576, 9.414], [2.445, 3.581, 9.409], [-4.98, 3.577, 9.419], [-2.588, 3.587, 9.41], [-1.261, 4.331, 9.584], [3.768, 4.329, 9.582], [1.258, 2.48, 10.738], [1.259, 6.043, 10.738], [-1.259, 4.661, 11.688], [-1.259, 1.1, 11.687], [-0.002, 6.412, 12.693], [-0.002, 2.85, 12.694], [2.51, 2.847, 12.696], [-2.525, 2.847, 12.697], [1.252, 1.047, 13.816], [1.252, 4.608, 13.816], [-1.266, 2.831, 14.805], [3.77, 2.831, 14.804], [-0.01, 1.049, 15.885], [-0.01, 4.61, 15.885], [-2.526, 4.609, 15.887], [2.51, 4.608, 15.887], [-3.786, 2.829, 16.93], [1.249, 2.829, 16.93], [-1.266, 4.608, 17.96], [-1.266, 1.048, 17.96], [-0.01, 2.829, 19.007], [-0.01, 6.39, 19.007], [2.508, 2.829, 19.004], [-2.528, 2.829, 19.004], [1.249, 1.045, 20.085], [1.249, 4.605, 20.085]]}, "structure_relaxed_in_r2scan": {"lattice_angstrom": [[5.035, 3.561, 0.0], [-5.035, 3.561, 0.0], [-2.534, 1.227, 34.955]], "species": ["As", "As", "Ni", "Ni", "Ni", "Ni", "As", "As", "As", "As", "C", "C", "C", "C", "C", "C", "C", "C", "C", "C", "C", "C", "C", "C", "C", "C", "C", "C", "C", "C", "C", "C", "C", "C", "C", "C", "C", "C", "C", "C", "C", "C", "C", "C", "C", "C", "C", "C", "C", "C", "C", "C", "C", "C", "C", "C", "C", "C", "C", "C", "C", "C", "C", "C", "C", "C", "C", "C", "C", "C", "C", "C", "C", "C", "C", "C", "C", "C", "C", "C", "C", "C", "C", "C", "C", "C", "C", "C", "C", "C", "C", "C", "C", "C", "C", "C", "C", "C", "C", "C", "C", "C", "C", "C", "C", "C", "C", "C", "C", "C", "C", "C", "C", "C", "C", "C", "C", "C", "C", "C", "C", "C", "C", "C", "C", "C", "C", "C", "C", "C", "C", "C", "C", "C", "C", "C", "C", "C", "As", "As", "As", "As", "Ni", "Ni", "Ni", "Ni", "As", "As", "As", "As", "Ni", "Ni", "Ni", "Ni", "As", "As", "As", "As", "Ni", "Ni", "Ni", "Ni", "As", "As"], "cartesian_positions_angstrom": [[1.269, 5.194, -13.852], [1.269, 1.634, -13.852], [-2.502, 3.4, -12.715], [0.003, 6.96, -12.717], [0.002, 3.399, -12.718], [2.533, 3.4, -12.714], [-1.248, 1.573, -11.708], [-1.248, 5.134, -11.708], [-3.771, 3.777, -10.733], [1.263, 3.779, -10.733], [-1.262, 1.924, -9.572], [-1.259, 5.482, -9.572], [-2.582, 2.669, -9.418], [0.064, 6.228, -9.419], [2.454, 2.665, -9.422], [0.064, 2.666, -9.417], [1.259, 1.725, -9.348], [1.259, 5.289, -9.347], [-1.26, 0.894, -8.255], [-1.257, 4.456, -8.253], [2.51, 3.559, -8.181], [0.004, 0.004, -8.182], [-2.522, 3.563, -8.179], [0.005, 3.562, -8.176], [1.257, 4.434, -8.126], [-3.776, 4.435, -8.125], [-1.26, 1.78, -6.949], [-1.257, 5.344, -6.95], [-2.512, 2.67, -6.919], [2.528, 2.67, -6.918], [-0.004, 6.232, -6.92], [-0.007, 2.669, -6.916], [1.258, 5.342, -6.905], [1.261, 1.786, -6.905], [3.776, 4.453, -5.675], [-1.259, 4.457, -5.673], [-2.514, 3.564, -5.663], [5.031, 3.566, -5.663], [2.523, 3.562, -5.663], [-0.007, 3.564, -5.661], [1.259, 4.454, -5.658], [-3.778, 4.458, -5.658], [-1.259, 1.781, -4.411], [-2.511, 2.676, -4.403], [2.52, 2.676, -4.404], [-0.005, 6.238, -4.405], [-1.26, 5.347, -4.408], [-0.005, 2.674, -4.405], [1.258, 5.348, -4.402], [1.259, 1.785, -4.4], [-2.518, 3.561, -3.147], [1.259, 4.451, -3.147], [0.0, 0.0, -3.147], [-1.259, 4.451, -3.147], [0.0, 3.561, -3.147], [-1.259, 0.89, -3.147], [2.518, 3.561, -3.147], [1.259, 0.89, -3.147], [-1.259, 5.341, -1.888], [-2.518, 2.67, -1.888], [1.259, 1.78, -1.888], [0.0, 6.231, -1.888], [1.259, 5.341, -1.888], [0.0, 2.67, -1.888], [-1.259, 1.78, -1.888], [2.518, 2.67, -1.888], [0.0, 0.0, -0.629], [-1.259, 4.451, -0.629], [2.518, 3.561, -0.629], [1.259, 0.89, -0.629], [-2.518, 3.561, -0.629], [1.259, 4.451, -0.629], [0.0, 3.561, -0.629], [-1.259, 0.89, -0.629], [1.259, 1.78, 0.629], [0.0, 6.231, 0.629], [-1.259, 1.78, 0.629], [2.518, 2.67, 0.629], [-1.259, 5.341, 0.629], [-2.518, 2.67, 0.629], [1.259, 5.341, 0.629], [0.0, 2.67, 0.629], [2.518, 3.561, 1.888], [1.259, 0.89, 1.888], [0.0, 3.561, 1.888], [-1.259, 0.89, 1.888], [0.0, 0.0, 1.888], [-1.259, 4.451, 1.888], [-2.518, 3.561, 1.888], [1.259, 4.451, 1.888], [-1.259, 1.78, 3.147], [2.518, 2.67, 3.147], [1.259, 5.341, 3.147], [0.0, 2.67, 3.147], [1.259, 1.78, 3.147], [0.0, 6.231, 3.147], [-1.259, 5.341, 3.147], [-2.518, 2.67, 3.147], [1.255, 4.452, 4.403], [1.255, 0.891, 4.403], [-0.002, 3.556, 4.401], [-2.517, 3.562, 4.405], [-0.004, -0.003, 4.4], [-1.256, 4.452, 4.408], [2.52, 3.561, 4.407], [3.779, 4.454, 4.409], [1.258, 5.34, 5.655], [1.258, 1.779, 5.655], [-0.002, 2.674, 5.661], [-0.003, 6.234, 5.66], [2.52, 2.669, 5.664], [-2.517, 2.671, 5.664], [-1.258, 5.341, 5.676], [-1.258, 1.784, 5.676], [-3.776, 4.45, 6.903], [1.26, 4.45, 6.903], [-0.008, 3.563, 6.917], [-2.51, 3.561, 6.92], [-0.007, 7.123, 6.919], [2.526, 3.562, 6.919], [-1.26, 4.449, 6.947], [-1.259, 0.889, 6.949], [1.258, 5.36, 8.125], [1.26, 1.799, 8.124], [0.006, 2.668, 8.173], [-2.525, 2.668, 8.176], [0.004, 6.23, 8.177], [2.512, 2.669, 8.175], [-1.26, 5.335, 8.253], [-1.26, 1.778, 8.252], [1.258, 4.504, 9.344], [1.258, 0.943, 9.344], [0.066, 3.558, 9.414], [2.453, 3.565, 9.412], [-4.972, 3.568, 9.41], [-2.584, 3.561, 9.416], [-1.258, 4.302, 9.574], [3.776, 4.313, 9.576], [1.259, 2.453, 10.732], [1.252, 6.016, 10.732], [-1.264, 4.657, 11.709], [-1.264, 1.095, 11.711], [-0.011, 6.388, 12.714], [-0.01, 2.828, 12.712], [2.519, 2.827, 12.715], [-2.517, 2.827, 12.713], [1.254, 1.032, 13.847], [1.254, 4.592, 13.847], [-1.264, 2.832, 14.806], [3.771, 2.832, 14.808], [-0.004, 1.045, 15.905], [-0.004, 4.605, 15.906], [-2.526, 4.604, 15.906], [2.51, 4.605, 15.906], [-3.784, 2.818, 16.996], [1.252, 2.818, 16.996], [-1.266, 4.619, 17.951], [-1.266, 1.059, 17.952], [-0.009, 2.834, 19.041], [-0.009, 6.394, 19.042], [2.512, 2.833, 19.042], [-2.523, 2.833, 19.042], [1.25, 1.047, 20.142], [1.25, 4.607, 20.142]]}}, {"contact_face": "(10-11)", "contact_strains_percent": [5.5, -0.1], "area_angstrom2": 44.8, "formula": "C130As23Ni22", "electron_barrier_eV": 4.06, "hole_barrier_eV": 1.24, "interface_energy_J_per_m2": 3.98, "rough_electron_barriers_at_the_semiconductors_upper_and_lower_faces_from_the_field_in_its_middle_eV": [4.19, 3.92], "k_mesh": [4, 4, 1], "largest_force_eV_per_angstrom": 0.116, "relaxation_settled": true, "thickest_mixed_layer_angstrom": 0.0, "contact_atoms": 45, "contact_atoms_over_3.6_angstrom_from_the_semiconductors": 30, "structure_from_the_learned_potential": {"lattice_angstrom": [[-5.035, 3.561, 0.0], [-2.518, -7.121, 0.0], [-0.974, 3.299, 31.421]], "species": ["As", "As", "Ni", "As", "Ni", "As", "Ni", "Ni", "Ni", "As", "As", "As", "As", "C", "C", "C", "C", "C", "C", "C", "C", "C", "C", "C", "C", "C", "C", "C", "C", "C", "C", "C", "C", "C", "C", "C", "C", "C", "C", "C", "C", "C", "C", "C", "C", "C", "C", "C", "C", "C", "C", "C", "C", "C", "C", "C", "C", "C", "C", "C", "C", "C", "C", "C", "C", "C", "C", "C", "C", "C", "C", "C", "C", "C", "C", "C", "C", "C", "C", "C", "C", "C", "C", "C", "C", "C", "C", "C", "C", "C", "C", "C", "C", "C", "C", "C", "C", "C", "C", "C", "C", "C", "C", "C", "C", "C", "C", "C", "C", "C", "C", "C", "C", "C", "C", "C", "C", "C", "C", "C", "C", "C", "C", "C", "C", "C", "C", "C", "C", "C", "C", "C", "C", "C", "C", "C", "C", "C", "C", "C", "C", "C", "C", "Ni", "As", "As", "As", "Ni", "Ni", "Ni", "Ni", "As", "Ni", "As", "As", "Ni", "As", "Ni", "Ni", "As", "As", "Ni", "Ni", "As", "As", "Ni", "Ni", "As", "As", "Ni", "Ni", "As", "As", "Ni", "Ni"], "cartesian_positions_angstrom": [[-7.13, -2.468, -12.731], [-0.968, -2.425, -12.58], [-3.868, 2.376, -12.458], [-2.999, 0.186, -12.402], [-5.055, -1.133, -12.436], [-4.077, -3.333, -12.378], [-0.937, -0.307, -11.354], [-2.157, -4.135, -11.186], [-3.864, -2.568, -10.172], [-3.717, -5.496, -10.088], [-2.025, -1.396, -9.675], [-5.654, -1.319, -9.657], [-3.61, 2.416, -9.621], [-3.767, 0.865, -8.246], [-5.09, 0.046, -8.227], [-2.471, -0.006, -8.21], [-1.192, 0.84, -8.208], [-3.788, -2.795, -8.19], [-1.318, -2.656, -8.159], [-7.463, -3.514, -8.153], [-5.081, -3.566, -8.13], [-6.253, -2.63, -8.094], [-2.533, -3.504, -8.056], [-3.781, -1.751, -6.971], [-2.507, -0.873, -6.94], [-3.766, -5.344, -6.948], [-5.005, 2.668, -6.942], [-1.254, -1.755, -6.919], [-2.511, -4.469, -6.931], [-3.771, 1.751, -6.928], [-5.035, -0.859, -6.934], [-5.044, -4.482, -6.924], [-6.277, -1.747, -6.889], [-3.779, -2.661, -5.681], [-1.25, 0.884, -5.677], [-2.517, -0.0, -5.666], [-7.539, -3.565, -5.663], [-5.03, 0.009, -5.666], [-1.253, -2.658, -5.659], [-2.518, -3.549, -5.66], [-3.774, 0.884, -5.666], [-5.028, -3.567, -5.658], [-6.283, -2.667, -5.65], [-3.782, -1.778, -4.411], [-3.77, -5.343, -4.411], [-5.026, 2.67, -4.405], [-2.52, -0.892, -4.408], [-5.038, -0.886, -4.408], [-6.291, -1.779, -4.398], [-1.256, -1.774, -4.401], [-3.769, 1.778, -4.407], [-2.517, -4.448, -4.406], [-5.028, -4.453, -4.402], [-2.518, 0.0, -3.147], [-3.777, -2.67, -3.147], [-5.036, -3.561, -3.147], [-3.777, 0.89, -3.147], [0.0, 0.0, -3.147], [-1.259, -2.67, -3.147], [-2.518, -3.561, -3.147], [-1.259, 0.89, -3.147], [-5.036, 0.0, -3.147], [-6.294, -2.67, -3.147], [-3.777, -5.341, -1.888], [-2.518, -0.89, -1.888], [-3.777, -1.78, -1.888], [-5.036, -4.451, -1.888], [-6.294, -1.78, -1.888], [-5.036, 2.67, -1.888], [-1.259, -1.78, -1.888], [-2.518, -4.451, -1.888], [-3.777, 1.78, -1.888], [-5.036, -0.89, -1.888], [-2.518, -3.561, -0.629], [-1.259, 0.89, -0.629], [-2.518, 0.0, -0.629], [-3.777, -2.67, -0.629], [-5.036, 0.0, -0.629], [-6.294, -2.67, -0.629], [0.0, 0.0, -0.629], [-1.259, -2.67, -0.629], [-5.036, -3.561, -0.629], [-3.777, 0.89, -0.629], [-1.259, -1.78, 0.629], [-2.518, -4.451, 0.629], [-3.777, -5.341, 0.629], [-2.518, -0.89, 0.629], [-3.777, 1.78, 0.629], [-5.036, -0.89, 0.629], [-6.294, -1.78, 0.629], [-5.036, 2.67, 0.629], [-3.777, -1.78, 0.629], [-5.036, -4.451, 0.629], [0.0, 0.0, 1.888], [-1.259, -2.67, 1.888], [-2.518, -3.561, 1.888], [-1.259, 0.89, 1.888], [-5.036, -3.561, 1.888], [-3.777, 0.89, 1.888], [-5.036, 0.0, 1.888], [-6.294, -2.67, 1.888], [-2.518, 0.0, 1.888], [-3.777, -2.67, 1.888], [-6.294, -1.78, 3.147], [-5.036, 2.67, 3.147], [-1.259, -1.78, 3.147], [-2.518, -4.451, 3.147], [-3.777, -1.78, 3.147], [-5.036, -4.451, 3.147], [-3.777, 1.78, 3.147], [-5.036, -0.89, 3.147], [-3.777, -5.341, 3.147], [-2.518, -0.89, 3.147], [-5.042, -0.006, 4.396], [-3.774, -2.682, 4.392], [-2.516, 0.005, 4.398], [-5.036, -3.56, 4.403], [-2.518, -7.116, 4.415], [-1.257, -2.677, 4.404], [-3.772, -6.226, 4.404], [-3.782, 0.894, 4.417], [-6.3, -2.675, 4.419], [-2.514, -3.569, 4.422], [-3.774, -1.78, 5.621], [-5.035, -0.917, 5.644], [-2.518, -0.908, 5.643], [-1.246, -1.78, 5.656], [-5.031, -4.447, 5.658], [-3.787, -5.339, 5.671], [-5.05, 2.685, 5.679], [-3.784, 1.817, 5.698], [-6.297, -1.801, 5.712], [-2.511, -4.46, 5.73], [-5.001, -0.009, 6.838], [-2.565, -0.001, 6.855], [-3.761, -2.63, 6.88], [-3.78, 0.814, 6.903], [-4.981, -3.568, 6.908], [-1.2, -2.679, 6.918], [-1.329, 0.88, 6.924], [-2.504, -3.447, 6.963], [-0.068, 0.013, 6.972], [-6.284, -2.764, 7.001], [-3.811, -1.078, 8.162], [-4.431, -4.87, 8.38], [-0.613, -1.383, 8.409], [-5.953, -1.664, 8.663], [-2.551, -3.756, 8.929], [-3.774, 1.147, 9.101], [-2.208, -0.826, 9.951], [-4.327, -2.473, 10.147], [-2.23, -2.943, 11.104], [-6.466, -1.623, 11.093], [-0.9, 0.626, 11.115], [-4.175, -0.266, 11.128], [-5.027, 1.957, 11.253], [-5.595, -3.906, 11.431], [-3.46, -4.59, 12.514], [-2.076, -0.986, 12.562], [-6.32, -1.632, 13.528], [-5.089, 1.945, 13.636], [-5.456, -3.869, 13.808], [-4.204, -0.287, 13.659], [-3.298, -2.604, 13.957], [-2.071, 0.953, 14.0], [-2.464, -6.79, 15.049], [-1.163, -3.288, 15.077], [-5.396, -3.898, 16.202], [-4.095, -0.37, 16.099], [-1.931, 0.91, 16.431], [-3.223, -2.63, 16.339], [-2.332, -4.903, 16.563], [-1.075, -1.335, 16.552], [-4.033, 1.587, 17.546], [-5.276, -1.982, 17.651]]}, "structure_relaxed_in_r2scan": {"lattice_angstrom": [[-5.035, 3.561, 0.0], [-2.518, -7.121, 0.0], [-1.036, 3.298, 31.514]], "species": ["As", "As", "Ni", "As", "Ni", "As", "Ni", "Ni", "Ni", "As", "As", "As", "As", "C", "C", "C", "C", "C", "C", "C", "C", "C", "C", "C", "C", "C", "C", "C", "C", "C", "C", "C", "C", "C", "C", "C", "C", "C", "C", "C", "C", "C", "C", "C", "C", "C", "C", "C", "C", "C", "C", "C", "C", "C", "C", "C", "C", "C", "C", "C", "C", "C", "C", "C", "C", "C", "C", "C", "C", "C", "C", "C", "C", "C", "C", "C", "C", "C", "C", "C", "C", "C", "C", "C", "C", "C", "C", "C", "C", "C", "C", "C", "C", "C", "C", "C", "C", "C", "C", "C", "C", "C", "C", "C", "C", "C", "C", "C", "C", "C", "C", "C", "C", "C", "C", "C", "C", "C", "C", "C", "C", "C", "C", "C", "C", "C", "C", "C", "C", "C", "C", "C", "C", "C", "C", "C", "C", "C", "C", "C", "C", "C", "C", "Ni", "As", "As", "As", "Ni", "Ni", "Ni", "Ni", "As", "Ni", "As", "As", "Ni", "As", "Ni", "Ni", "As", "As", "Ni", "Ni", "As", "As", "Ni", "Ni", "As", "As", "Ni", "Ni", "As", "As", "Ni", "Ni"], "cartesian_positions_angstrom": [[-7.076, -2.386, -12.8], [-0.928, -2.329, -12.648], [-3.843, 2.48, -12.529], [-2.989, 0.25, -12.476], [-5.054, -0.976, -12.613], [-4.146, -3.24, -12.38], [-0.954, -0.218, -11.413], [-2.153, -4.145, -11.25], [-3.819, -2.678, -10.124], [-3.725, -5.432, -10.086], [-2.015, -1.391, -9.697], [-5.642, -1.345, -9.66], [-3.671, 2.404, -9.602], [-3.774, 0.854, -8.245], [-5.101, 0.041, -8.232], [-2.477, -0.012, -8.223], [-1.201, 0.843, -8.218], [-3.798, -2.8, -8.161], [-1.321, -2.651, -8.157], [-7.47, -3.52, -8.159], [-5.092, -3.571, -8.107], [-6.255, -2.632, -8.093], [-2.543, -3.508, -8.054], [-3.795, -1.757, -6.971], [-2.519, -0.883, -6.945], [-3.768, -5.357, -6.949], [-5.011, 2.668, -6.933], [-1.258, -1.753, -6.925], [-2.52, -4.477, -6.922], [-3.778, 1.742, -6.923], [-5.048, -0.861, -6.935], [-5.048, -4.494, -6.916], [-6.286, -1.753, -6.891], [-3.784, -2.67, -5.682], [-1.256, 0.878, -5.676], [-2.522, -0.003, -5.671], [-7.545, -3.567, -5.66], [-5.036, 0.009, -5.666], [-1.261, -2.66, -5.666], [-2.524, -3.552, -5.66], [-3.779, 0.881, -5.659], [-5.036, -3.573, -5.658], [-6.289, -2.67, -5.65], [-3.779, -1.779, -4.414], [-3.774, -5.343, -4.411], [-5.035, 2.669, -4.402], [-2.52, -0.891, -4.41], [-5.036, -0.889, -4.407], [-6.291, -1.782, -4.4], [-1.261, -1.778, -4.404], [-3.776, 1.78, -4.405], [-2.517, -4.452, -4.404], [-5.034, -4.456, -4.401], [-2.518, 0.0, -3.147], [-3.777, -2.67, -3.147], [-5.036, -3.561, -3.147], [-3.777, 0.89, -3.147], [0.0, 0.0, -3.147], [-1.259, -2.67, -3.147], [-2.518, -3.561, -3.147], [-1.259, 0.89, -3.147], [-5.036, 0.0, -3.147], [-6.294, -2.67, -3.147], [-3.777, -5.341, -1.888], [-2.518, -0.89, -1.888], [-3.777, -1.78, -1.888], [-5.036, -4.451, -1.888], [-6.294, -1.78, -1.888], [-5.036, 2.67, -1.888], [-1.259, -1.78, -1.888], [-2.518, -4.451, -1.888], [-3.777, 1.78, -1.888], [-5.036, -0.89, -1.888], [-2.518, -3.561, -0.629], [-1.259, 0.89, -0.629], [-2.518, 0.0, -0.629], [-3.777, -2.67, -0.629], [-5.036, 0.0, -0.629], [-6.294, -2.67, -0.629], [0.0, 0.0, -0.629], [-1.259, -2.67, -0.629], [-5.036, -3.561, -0.629], [-3.777, 0.89, -0.629], [-1.259, -1.78, 0.629], [-2.518, -4.451, 0.629], [-3.777, -5.341, 0.629], [-2.518, -0.89, 0.629], [-3.777, 1.78, 0.629], [-5.036, -0.89, 0.629], [-6.294, -1.78, 0.629], [-5.036, 2.67, 0.629], [-3.777, -1.78, 0.629], [-5.036, -4.451, 0.629], [0.0, 0.0, 1.888], [-1.259, -2.67, 1.888], [-2.518, -3.561, 1.888], [-1.259, 0.89, 1.888], [-5.036, -3.561, 1.888], [-3.777, 0.89, 1.888], [-5.036, 0.0, 1.888], [-6.294, -2.67, 1.888], [-2.518, 0.0, 1.888], [-3.777, -2.67, 1.888], [-6.294, -1.78, 3.147], [-5.036, 2.67, 3.147], [-1.259, -1.78, 3.147], [-2.518, -4.451, 3.147], [-3.777, -1.78, 3.147], [-5.036, -4.451, 3.147], [-3.777, 1.78, 3.147], [-5.036, -0.89, 3.147], [-3.777, -5.341, 3.147], [-2.518, -0.89, 3.147], [-5.041, -0.004, 4.396], [-3.775, -2.68, 4.393], [-2.514, 0.008, 4.398], [-5.037, -3.561, 4.401], [-2.52, -7.114, 4.409], [-1.256, -2.675, 4.401], [-3.773, -6.224, 4.406], [-3.78, 0.893, 4.419], [-6.301, -2.675, 4.419], [-2.514, -3.566, 4.42], [-3.775, -1.777, 5.624], [-5.037, -0.918, 5.646], [-2.519, -0.908, 5.637], [-1.247, -1.777, 5.648], [-5.03, -4.442, 5.66], [-3.785, -5.335, 5.673], [-5.049, 2.688, 5.678], [-3.782, 1.821, 5.701], [-6.297, -1.802, 5.713], [-2.51, -4.456, 5.73], [-4.998, -0.006, 6.83], [-2.564, -0.008, 6.849], [-3.763, -2.626, 6.873], [-3.778, 0.814, 6.898], [-4.979, -3.565, 6.912], [-1.195, -2.68, 6.901], [-1.335, 0.882, 6.916], [-2.505, -3.442, 6.952], [-0.071, 0.018, 6.97], [-6.287, -2.766, 7.012], [-3.82, -1.08, 8.161], [-4.427, -4.877, 8.375], [-0.636, -1.376, 8.386], [-5.955, -1.665, 8.671], [-2.551, -3.721, 8.897], [-3.788, 1.158, 9.091], [-2.228, -0.858, 9.957], [-4.296, -2.488, 10.201], [-2.21, -2.967, 11.095], [-6.464, -1.652, 11.116], [-0.929, 0.626, 11.093], [-4.223, -0.284, 11.159], [-5.0, 1.967, 11.248], [-5.596, -3.914, 11.476], [-3.477, -4.576, 12.494], [-2.085, -0.997, 12.536], [-6.319, -1.608, 13.549], [-5.086, 1.962, 13.648], [-5.448, -3.864, 13.852], [-4.198, -0.307, 13.69], [-3.315, -2.612, 13.956], [-2.072, 0.936, 13.989], [-2.473, -6.759, 15.05], [-1.195, -3.26, 15.084], [-5.432, -3.845, 16.263], [-4.112, -0.332, 16.144], [-1.971, 0.954, 16.438], [-3.26, -2.611, 16.345], [-2.344, -4.902, 16.573], [-1.1, -1.312, 16.514], [-4.071, 1.605, 17.606], [-5.255, -1.943, 17.744]]}}, {"contact_face": "(10-10)", "contact_strains_percent": [0.4, -1.1], "area_angstrom2": 53.8, "formula": "C168As24Ni30", "electron_barrier_eV": 3.96, "hole_barrier_eV": 1.33, "interface_energy_J_per_m2": 4.35, "k_mesh": [4, 4, 1], "largest_force_eV_per_angstrom": 0.243, "relaxation_settled": true, "thickest_mixed_layer_angstrom": 0.0, "contact_atoms": 54, "contact_atoms_over_3.6_angstrom_from_the_semiconductors": 34, "structure_from_the_learned_potential": {"lattice_angstrom": [[5.035, 3.561, 0.0], [-5.035, 7.121, 0.0], [1.254, -1.781, 31.951]], "species": ["Ni", "Ni", "Ni", "Ni", "Ni", "Ni", "As", "As", "As", "As", "As", "As", "Ni", "Ni", "Ni", "Ni", "Ni", "Ni", "C", "C", "C", "C", "C", "C", "C", "C", "C", "C", "C", "C", "C", "C", "C", "C", "C", "C", "C", "C", "C", "C", "C", "C", "C", "C", "C", "C", "C", "C", "C", "C", "C", "C", "C", "C", "C", "C", "C", "C", "C", "C", "C", "C", "C", "C", "C", "C", "C", "C", "C", "C", "C", "C", "C", "C", "C", "C", "C", "C", "C", "C", "C", "C", "C", "C", "C", "C", "C", "C", "C", "C", "C", "C", "C", "C", "C", "C", "C", "C", "C", "C", "C", "C", "C", "C", "C", "C", "C", "C", "C", "C", "C", "C", "C", "C", "C", "C", "C", "C", "C", "C", "C", "C", "C", "C", "C", "C", "C", "C", "C", "C", "C", "C", "C", "C", "C", "C", "C", "C", "C", "C", "C", "C", "C", "C", "C", "C", "C", "C", "C", "C", "C", "C", "C", "C", "C", "C", "C", "C", "C", "C", "C", "C", "C", "C", "C", "C", "C", "C", "C", "C", "C", "C", "C", "C", "C", "C", "C", "C", "C", "C", "C", "C", "C", "C", "C", "C", "Ni", "Ni", "Ni", "Ni", "Ni", "Ni", "As", "As", "As", "As", "As", "As", "Ni", "Ni", "Ni", "Ni", "Ni", "Ni", "As", "As", "As", "As", "As", "As", "Ni", "Ni", "Ni", "Ni", "Ni", "Ni", "As", "As", "As", "As", "As", "As"], "cartesian_positions_angstrom": [[0.513, 2.682, -12.928], [4.669, 3.931, -12.934], [2.018, 7.454, -12.937], [-2.03, 6.232, -12.839], [-1.112, 8.634, -12.772], [1.397, 5.026, -12.715], [3.451, 5.853, -11.78], [-3.232, 8.034, -11.756], [0.023, 6.757, -11.724], [-0.735, 10.07, -10.81], [-2.62, 5.058, -10.798], [0.874, 3.576, -10.773], [2.877, 4.597, -9.941], [0.275, 8.181, -9.858], [-3.766, 6.829, -9.712], [-1.212, 3.529, -9.714], [0.558, 5.683, -9.637], [2.436, 2.07, -9.581], [-1.277, 7.957, -8.2], [0.019, 7.118, -8.173], [2.499, 3.584, -8.171], [3.774, 4.387, -8.163], [1.212, 4.448, -8.154], [0.037, 0.09, -8.135], [-2.538, 7.168, -8.125], [1.25, 7.938, -8.116], [-3.744, 8.002, -8.11], [-2.498, 3.618, -8.107], [-0.038, 3.617, -8.069], [-1.265, 4.364, -7.999], [-1.26, 8.911, -6.961], [1.257, 8.917, -6.937], [0.004, 9.78, -6.951], [3.777, 5.338, -6.943], [-2.52, 6.222, -6.93], [2.515, 6.196, -6.926], [-1.263, 5.391, -6.923], [-0.001, 2.643, -6.92], [2.515, 2.668, -6.928], [1.264, 1.816, -6.917], [-0.001, 6.22, -6.918], [1.253, 5.344, -6.917], [0.009, -0.002, -5.667], [3.781, 4.442, -5.667], [-1.253, 8.011, -5.678], [-2.524, 7.129, -5.664], [1.262, 8.006, -5.665], [2.526, 7.12, -5.66], [-3.776, 8.022, -5.656], [0.002, 7.123, -5.665], [-1.256, 4.457, -5.652], [2.523, 3.56, -5.663], [0.0, 3.562, -5.654], [1.263, 4.451, -5.656], [0.0, 9.789, -4.409], [-1.255, 8.898, -4.414], [-1.257, 1.776, -4.407], [-1.258, 5.346, -4.4], [1.264, 1.788, -4.4], [-2.52, 6.232, -4.407], [-3.777, 5.339, -4.41], [2.523, 6.228, -4.405], [0.005, 6.23, -4.405], [1.264, 5.34, -4.4], [-0.002, 2.669, -4.403], [2.527, 2.67, -4.406], [-2.518, 7.121, -3.147], [1.259, 8.011, -3.147], [2.518, 3.561, -3.147], [-3.777, 8.011, -3.147], [0.0, 3.561, -3.147], [3.777, 4.451, -3.147], [0.0, 7.121, -3.147], [-1.259, 4.451, -3.147], [0.0, 0.0, -3.147], [-1.259, 8.011, -3.147], [-2.518, 3.561, -3.147], [1.259, 4.451, -3.147], [-1.259, 8.902, -1.888], [-2.518, 6.231, -1.888], [3.777, 5.341, -1.888], [2.518, 2.67, -1.888], [1.259, 5.341, -1.888], [0.0, 2.67, -1.888], [-3.777, 5.341, -1.888], [0.0, 6.231, -1.888], [1.259, 1.78, -1.888], [0.0, 9.792, -1.888], [-1.259, 5.341, -1.888], [2.518, 6.231, -1.888], [0.0, 0.0, -0.629], [-1.259, 8.011, -0.629], [0.0, 3.561, -0.629], [3.777, 4.451, -0.629], [-2.518, 3.561, -0.629], [1.259, 4.451, -0.629], [-2.518, 7.121, -0.629], [1.259, 8.011, -0.629], [2.518, 3.561, -0.629], [1.259, 0.89, -0.629], [0.0, 7.121, -0.629], [-1.259, 4.451, -0.629], [1.259, 1.78, 0.629], [0.0, 9.792, 0.629], [1.259, 5.341, 0.629], [0.0, 2.67, 0.629], [-1.259, 5.341, 0.629], [2.518, 6.231, 0.629], [-1.259, 8.902, 0.629], [-2.518, 6.231, 0.629], [-1.259, 1.78, 0.629], [2.518, 2.67, 0.629], [-3.777, 5.341, 0.629], [0.0, 6.231, 0.629], [2.518, 3.561, 1.888], [1.259, 0.89, 1.888], [-2.518, 3.561, 1.888], [1.259, 4.451, 1.888], [0.0, 7.121, 1.888], [-1.259, 4.451, 1.888], [0.0, 0.0, 1.888], [-1.259, 8.011, 1.888], [0.0, 3.561, 1.888], [3.777, 4.451, 1.888], [-2.518, 7.121, 1.888], [1.259, 8.011, 1.888], [-1.259, 1.78, 3.147], [2.518, 2.67, 3.147], [-1.259, 5.341, 3.147], [2.518, 6.231, 3.147], [-3.777, 5.341, 3.147], [0.0, 6.231, 3.147], [1.259, 1.78, 3.147], [0.0, 9.792, 3.147], [1.259, 5.341, 3.147], [0.0, 2.67, 3.147], [-1.259, 8.902, 3.147], [-2.518, 6.231, 3.147], [0.003, 7.114, 4.405], [-2.519, 7.125, 4.399], [-1.254, 8.008, 4.407], [-1.267, 4.454, 4.404], [1.256, 4.44, 4.4], [-0.011, 3.558, 4.408], [-3.778, 8.015, 4.409], [3.774, 4.449, 4.408], [5.034, 3.562, 4.409], [1.257, 8.01, 4.403], [-2.52, 3.557, 4.409], [2.518, 3.556, 4.414], [-2.527, 6.241, 5.656], [-0.01, 6.223, 5.659], [-0.004, 2.67, 5.665], [1.252, 1.784, 5.673], [-1.275, 5.337, 5.662], [-3.774, 5.332, 5.664], [-1.25, 8.901, 5.668], [0.004, 9.792, 5.665], [1.252, 5.332, 5.659], [3.772, 5.341, 5.665], [2.506, 6.223, 5.669], [2.526, 2.666, 5.676], [-0.003, 3.595, 6.92], [-1.257, 8.002, 6.923], [-0.006, 7.12, 6.917], [1.258, 7.974, 6.935], [-1.269, 4.419, 6.93], [-3.784, 7.996, 6.937], [-2.521, 7.173, 6.933], [1.252, 4.441, 6.928], [5.033, 3.568, 6.946], [2.512, 7.108, 6.954], [2.521, 3.57, 6.959], [3.786, 4.441, 6.948], [-2.528, 6.144, 8.008], [-1.301, 5.398, 8.074], [-3.754, 5.391, 8.117], [0.042, 2.659, 8.114], [-0.001, 9.711, 8.125], [1.248, 1.824, 8.131], [-1.213, 1.868, 8.137], [2.52, 6.154, 8.171], [-0.049, 6.224, 8.156], [-1.236, 8.898, 8.179], [1.24, 5.362, 8.173], [2.507, 2.615, 8.2], [1.176, 3.847, 9.586], [-0.711, 7.451, 9.644], [-2.463, 5.304, 9.723], [0.018, 1.482, 9.721], [-0.978, 9.958, 9.864], [1.623, 6.379, 9.946], [-0.379, 5.354, 10.782], [-3.874, 6.835, 10.803], [3.043, 4.724, 10.813], [-1.237, 8.535, 11.728], [0.542, 2.688, 11.758], [2.19, 7.635, 11.787], [0.136, 6.805, 12.722], [2.664, 3.29, 12.778], [-3.29, 8.009, 12.844], [0.755, 9.233, 12.941], [3.405, 5.711, 12.935], [-0.746, 4.46, 12.935], [1.345, 5.043, 13.894], [4.689, 3.948, 13.9], [-2.025, 6.267, 13.88], [0.464, 7.954, 14.912], [-1.19, 3.305, 14.982], [2.173, 2.088, 14.902], [-1.593, 7.426, 15.983], [1.76, 6.24, 16.015], [0.034, 1.511, 16.002], [-2.482, 5.071, 15.956], [0.925, 3.865, 15.975], [-0.756, 9.801, 15.94], [-0.345, 5.649, 17.053], [2.981, 4.393, 17.042], [-3.708, 6.868, 16.972], [-1.177, 8.604, 18.061], [2.167, 7.504, 18.053], [0.489, 2.707, 18.076]]}, "structure_relaxed_in_r2scan": {"lattice_angstrom": [[5.035, 3.561, 0.0], [-5.035, 7.121, 0.0], [1.258, -1.78, 31.943]], "species": ["Ni", "Ni", "Ni", "Ni", "Ni", "Ni", "As", "As", "As", "As", "As", "As", "Ni", "Ni", "Ni", "Ni", "Ni", "Ni", "C", "C", "C", "C", "C", "C", "C", "C", "C", "C", "C", "C", "C", "C", "C", "C", "C", "C", "C", "C", "C", "C", "C", "C", "C", "C", "C", "C", "C", "C", "C", "C", "C", "C", "C", "C", "C", "C", "C", "C", "C", "C", "C", "C", "C", "C", "C", "C", "C", "C", "C", "C", "C", "C", "C", "C", "C", "C", "C", "C", "C", "C", "C", "C", "C", "C", "C", "C", "C", "C", "C", "C", "C", "C", "C", "C", "C", "C", "C", "C", "C", "C", "C", "C", "C", "C", "C", "C", "C", "C", "C", "C", "C", "C", "C", "C", "C", "C", "C", "C", "C", "C", "C", "C", "C", "C", "C", "C", "C", "C", "C", "C", "C", "C", "C", "C", "C", "C", "C", "C", "C", "C", "C", "C", "C", "C", "C", "C", "C", "C", "C", "C", "C", "C", "C", "C", "C", "C", "C", "C", "C", "C", "C", "C", "C", "C", "C", "C", "C", "C", "C", "C", "C", "C", "C", "C", "C", "C", "C", "C", "C", "C", "C", "C", "C", "C", "C", "C", "Ni", "Ni", "Ni", "Ni", "Ni", "Ni", "As", "As", "As", "As", "As", "As", "Ni", "Ni", "Ni", "Ni", "Ni", "Ni", "As", "As", "As", "As", "As", "As", "Ni", "Ni", "Ni", "Ni", "Ni", "Ni", "As", "As", "As", "As", "As", "As"], "cartesian_positions_angstrom": [[0.516, 2.699, -12.95], [4.696, 3.953, -12.918], [2.06, 7.461, -12.984], [-2.045, 6.254, -12.824], [-1.125, 8.633, -12.812], [1.375, 5.047, -12.704], [3.463, 5.843, -11.816], [-3.232, 8.072, -11.758], [0.053, 6.802, -11.719], [-0.757, 10.04, -10.855], [-2.619, 5.042, -10.82], [0.874, 3.59, -10.788], [2.914, 4.617, -9.947], [0.254, 8.21, -9.809], [-3.759, 6.845, -9.706], [-1.238, 3.484, -9.703], [0.578, 5.636, -9.665], [2.406, 2.104, -9.654], [-1.257, 7.951, -8.182], [0.023, 7.116, -8.144], [2.498, 3.586, -8.172], [3.776, 4.392, -8.167], [1.211, 4.445, -8.145], [0.052, 0.087, -8.124], [-2.529, 7.171, -8.112], [1.249, 7.941, -8.095], [-3.738, 8.013, -8.11], [-2.496, 3.609, -8.098], [-0.04, 3.612, -8.062], [-1.268, 4.374, -8.01], [-1.252, 8.913, -6.964], [1.258, 8.918, -6.94], [0.009, 9.784, -6.952], [3.773, 5.332, -6.946], [-2.522, 6.223, -6.935], [2.513, 6.193, -6.935], [-1.264, 5.387, -6.929], [-0.007, 2.641, -6.926], [2.523, 2.672, -6.928], [1.266, 1.825, -6.923], [0.001, 6.212, -6.912], [1.252, 5.334, -6.913], [0.002, 0.004, -5.669], [3.778, 4.444, -5.667], [-1.258, 8.015, -5.677], [-2.523, 7.133, -5.667], [1.259, 8.011, -5.663], [2.516, 7.118, -5.666], [-3.778, 8.018, -5.667], [-0.0, 7.129, -5.663], [-1.262, 4.447, -5.659], [2.522, 3.564, -5.662], [-0.004, 3.558, -5.656], [1.257, 4.447, -5.654], [-0.0, 9.791, -4.41], [-1.258, 8.902, -4.411], [-1.26, 1.78, -4.407], [-1.263, 5.343, -4.406], [1.259, 1.784, -4.404], [-2.519, 6.234, -4.409], [-3.777, 5.343, -4.407], [2.518, 6.23, -4.406], [-0.002, 6.231, -4.405], [1.259, 5.341, -4.401], [-0.004, 2.669, -4.403], [2.52, 2.67, -4.406], [-2.518, 7.121, -3.147], [1.259, 8.011, -3.147], [2.518, 3.561, -3.147], [-3.777, 8.011, -3.147], [0.0, 3.561, -3.147], [3.777, 4.451, -3.147], [0.0, 7.121, -3.147], [-1.259, 4.451, -3.147], [0.0, 0.0, -3.147], [-1.259, 8.011, -3.147], [-2.518, 3.561, -3.147], [1.259, 4.451, -3.147], [-1.259, 8.902, -1.888], [-2.518, 6.231, -1.888], [3.777, 5.341, -1.888], [2.518, 2.67, -1.888], [1.259, 5.341, -1.888], [0.0, 2.67, -1.888], [-3.777, 5.341, -1.888], [0.0, 6.231, -1.888], [1.259, 1.78, -1.888], [0.0, 9.792, -1.888], [-1.259, 5.341, -1.888], [2.518, 6.231, -1.888], [0.0, 0.0, -0.629], [-1.259, 8.011, -0.629], [0.0, 3.561, -0.629], [3.777, 4.451, -0.629], [-2.518, 3.561, -0.629], [1.259, 4.451, -0.629], [-2.518, 7.121, -0.629], [1.259, 8.011, -0.629], [2.518, 3.561, -0.629], [1.259, 0.89, -0.629], [0.0, 7.121, -0.629], [-1.259, 4.451, -0.629], [1.259, 1.78, 0.629], [0.0, 9.792, 0.629], [1.259, 5.341, 0.629], [0.0, 2.67, 0.629], [-1.259, 5.341, 0.629], [2.518, 6.231, 0.629], [-1.259, 8.902, 0.629], [-2.518, 6.231, 0.629], [-1.259, 1.78, 0.629], [2.518, 2.67, 0.629], [-3.777, 5.341, 0.629], [0.0, 6.231, 0.629], [2.518, 3.561, 1.888], [1.259, 0.89, 1.888], [-2.518, 3.561, 1.888], [1.259, 4.451, 1.888], [0.0, 7.121, 1.888], [-1.259, 4.451, 1.888], [0.0, 0.0, 1.888], [-1.259, 8.011, 1.888], [0.0, 3.561, 1.888], [3.777, 4.451, 1.888], [-2.518, 7.121, 1.888], [1.259, 8.011, 1.888], [-1.259, 1.78, 3.147], [2.518, 2.67, 3.147], [-1.259, 5.341, 3.147], [2.518, 6.231, 3.147], [-3.777, 5.341, 3.147], [0.0, 6.231, 3.147], [1.259, 1.78, 3.147], [0.0, 9.792, 3.147], [1.259, 5.341, 3.147], [0.0, 2.67, 3.147], [-1.259, 8.902, 3.147], [-2.518, 6.231, 3.147], [-0.001, 7.124, 4.4], [-2.519, 7.127, 4.403], [-1.26, 8.017, 4.409], [-1.261, 4.45, 4.404], [1.263, 4.451, 4.406], [0.001, 3.565, 4.404], [-3.777, 8.016, 4.41], [3.78, 4.453, 4.411], [5.037, 3.564, 4.406], [1.26, 8.011, 4.408], [-2.518, 3.561, 4.407], [2.522, 3.565, 4.409], [-2.522, 6.23, 5.655], [-0.001, 6.227, 5.652], [0.001, 2.676, 5.664], [1.258, 1.793, 5.668], [-1.264, 5.341, 5.656], [-3.776, 5.337, 5.67], [-1.256, 8.911, 5.669], [0.003, 9.792, 5.662], [1.263, 5.343, 5.663], [3.778, 5.347, 5.671], [2.518, 6.226, 5.668], [2.522, 2.676, 5.673], [0.012, 3.603, 6.921], [-1.264, 7.99, 6.915], [-0.012, 7.113, 6.911], [1.252, 7.969, 6.936], [-1.258, 4.423, 6.926], [-3.785, 8.004, 6.935], [-2.529, 7.166, 6.929], [1.269, 4.451, 6.928], [5.034, 3.574, 6.94], [2.519, 7.118, 6.946], [2.529, 3.571, 6.963], [3.788, 4.447, 6.954], [-2.528, 6.154, 8.011], [-1.3, 5.393, 8.063], [-3.756, 5.387, 8.097], [0.038, 2.672, 8.109], [-0.011, 9.72, 8.096], [1.248, 1.831, 8.113], [-1.209, 1.871, 8.125], [2.514, 6.175, 8.165], [-0.048, 6.226, 8.144], [-1.237, 8.896, 8.144], [1.238, 5.366, 8.172], [2.519, 2.612, 8.182], [1.146, 3.884, 9.654], [-0.682, 7.417, 9.665], [-2.498, 5.264, 9.703], [0.016, 1.504, 9.706], [-1.006, 9.99, 9.809], [1.654, 6.398, 9.947], [-0.386, 5.37, 10.788], [-3.879, 6.823, 10.82], [3.018, 4.699, 10.855], [-1.207, 8.583, 11.719], [0.543, 2.731, 11.758], [2.203, 7.624, 11.815], [0.115, 6.828, 12.704], [2.65, 3.293, 12.812], [-3.305, 8.035, 12.824], [0.8, 9.242, 12.984], [3.435, 5.733, 12.918], [-0.744, 4.48, 12.95], [1.362, 5.071, 13.905], [4.688, 3.946, 13.918], [-2.021, 6.292, 13.883], [0.464, 7.925, 14.895], [-1.192, 3.315, 14.98], [2.16, 2.096, 14.892], [-1.6, 7.439, 15.973], [1.779, 6.229, 16.021], [0.018, 1.521, 16.0], [-2.5, 5.082, 15.943], [0.918, 3.878, 15.97], [-0.739, 9.79, 15.921], [-0.357, 5.657, 17.051], [2.981, 4.365, 17.047], [-3.709, 6.875, 16.962], [-1.156, 8.632, 18.037], [2.17, 7.507, 18.024], [0.496, 2.731, 18.059]]}}], "notes_on_the_results": {"notes": ["the search could add or remove atoms at the chemical potentials given, as if from a reservoir, and the interface energy includes what that gained; had the two crystals been their only source, with pure elements left over, the same cells would give 4.27 J/m², or less if those elements reacted in turn"]}, "run_times": ["structure search with the learned potential PET-MAD, 3 runs (164 to 222 atoms): 1,125 to 1,340 s each on 16 vCPUs (AMD EPYC, Intel Xeon).", "r²SCAN relaxation in our DFT code, 3 runs (164 to 222 atoms): 114 to 872 s each on 16 vCPUs (AMD EPYC, Intel Xeon).", "r²SCAN single point in our DFT code (164 atoms): 1,059 s on 16 vCPUs (AMD EPYC).", "r²SCAN single point in our DFT code, 2 runs (175 to 222 atoms): 153 to 298 s each on 16 vCPUs (AMD EPYC)."]}